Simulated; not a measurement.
{"formula": "ZrCoZnIn", "space_group": "F-43m", "property": "band gap", "method": {"name": "HSE06, without phonons or spin–orbit coupling", "program": "dft", "known_error": "In our tests HSE06 closed several narrow gaps, of up to 0.3 eV, and an optical one of 0.75 eV. A zero can also be false where the real crystal has a lower symmetry."}, "notes": ["The remaining notes are on the crystal's structure and ground state.", "r²SCAN puts the magnetic metals Cr, Fe and Co too low in energy beside many of their compounds, so one that has been made can seem unstable, most of all where that element is among its competing phases.", "r²SCAN can give a metal moments that are too large, or that the real one lacks, and can choose the wrong order."], "caution": "The crystal's structure or ground state is in some doubt; see the notes after the results.", "structure": {"cell": {"a": 6.415}, "sites": [["Zr", "4a", 0, 0, 0], ["Co", "4c", 0.25, 0.25, 0.25], ["Zn", "4d", 0.75, 0.75, 0.75], ["In", "4b", 0.5, 0.5, 0.5]], "relaxed_in": "r²SCAN", "starting_structure": "a calculated one from the Open Quantum Materials Database"}, "values": {"band_gap_eV": 0.0}, "ground_state": {"method": "r²SCAN", "program": "dft", "energy_above_hull_meV_per_atom": 121, "band_gap_eV": 0.0, "magnetic_order": "antiferromagnetic"}, "notes_on_the_results": {"notes": ["The remaining notes are on the crystal's structure and ground state.", "In its magnetic order, a distortion strains the crystal by up to 0.3%, which is averaged out in the structure that is given."]}, "run_times": {"this_property": ["HSE06 single point with band energies (8 atoms, 108 k-points, bands at 6 k-points, spin-polarised): 30 s on 16 vCPUs (AMD EPYC).", "HSE06 single point (8 atoms, 108 k-points, spin-polarised): 17 s on 16 vCPUs (Intel Xeon).", "Together these used 13 vCPU-minutes."]}}